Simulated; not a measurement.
{"series": "The ions of TiFₙ, in the gas", "what_changes": "the number of F ligands, n", "about": "These values are gathered from the members' own records, and the series may have further members that aren't given here. A pair of members is compared in the methods that have both. The methods disagree on it if two put it in opposite orders, each by more than any stated margin, and it's otherwise too close to tell if one is within that margin. Signs are counted likewise. A percentage is null where the mean size is within the margin. Agreement between methods doesn't show that they're right.", "quantities": [{"quantity": "the vertical ionisation energy, in eV", "methods_and_checks": ["Single points in PySCF, in a triple-zeta basis with diffuse functions (quadruple zeta for CCSD(T)), on ωB97X-D3(BJ) structures, with a shared spin–orbit shift and, unless the value is vertical, zero-point energy. A member may never have been made. The check that follows covers only the members that are marked as within it. On 24 measured vertical ionisation energies of transition metals' compounds (d⁰ and d¹⁰ halides and oxides, metallocenes and two carbonyls), ωB97M-V is off by a mean of 0.22 eV (2.3%), which passes the limit of 5% that was set beforehand, as do its trends."], "members": [{"member": "TiF", "note": "It's within the check.", "ωB97M-V": 6.87, "PBE0-D3(BJ)": 7.07, "r²SCAN-D4": 7.19, "B2GP-PLYP-D3(BJ)": 6.93, "CCSD(T)": 6.96}, {"member": "TiF2", "note": "It's within the check.", "ωB97M-V": 8.05, "PBE0-D3(BJ)": 8.13, "r²SCAN-D4": 8.08, "B2GP-PLYP-D3(BJ)": 8.08, "CCSD(T)": 8.08}, {"member": "TiF3", "note": "It's within the check. CCSD(T) is unsure, since its triples move it by 0.66 eV for this value.", "ωB97M-V": 9.87, "PBE0-D3(BJ)": 9.79, "r²SCAN-D4": 9.41, "B2GP-PLYP-D3(BJ)": 9.7, "CCSD(T)": 9.76}, {"member": "TiF4", "note": "It's within the check.", "ωB97M-V": 15.35, "PBE0-D3(BJ)": 14.92, "r²SCAN-D4": 14.33, "B2GP-PLYP-D3(BJ)": 15.38, "CCSD(T)": 15.54}], "agreement": {"margin": 0.05, "all methods": {"on_each_member's_sign": {"agree": 4, "disagree": 0}, "on_each_pair's_order": {"agree": 6, "disagree": 0}}, "PBE0-D3(BJ) against ωB97M-V": {"on_each_member's_sign": {"agree": 4, "disagree": 0}, "on_each_pair's_order": {"agree": 6, "disagree": 0}, "mean_difference": -0.0575, "mean_absolute_difference_as_percent_of_the_mean_size": 2.0, "mean_absolute_difference_in_changes_between_members_as_percent_of_their_mean_size": 7.5}, "r²SCAN-D4 against ωB97M-V": {"on_each_member's_sign": {"agree": 4, "disagree": 0}, "on_each_pair's_order": {"agree": 6, "disagree": 0}, "mean_difference": -0.282, "mean_absolute_difference_as_percent_of_the_mean_size": 4.6, "mean_absolute_difference_in_changes_between_members_as_percent_of_their_mean_size": 16.5}, "B2GP-PLYP-D3(BJ) against ωB97M-V": {"on_each_member's_sign": {"agree": 4, "disagree": 0}, "on_each_pair's_order": {"agree": 6, "disagree": 0}, "mean_difference": -0.0125, "mean_absolute_difference_as_percent_of_the_mean_size": 0.7, "mean_absolute_difference_in_changes_between_members_as_percent_of_their_mean_size": 2.5}, "CCSD(T) against ωB97M-V": {"on_each_member's_sign": {"agree": 4, "disagree": 0}, "on_each_pair's_order": {"agree": 6, "disagree": 0}, "mean_difference": 0.05, "mean_absolute_difference_as_percent_of_the_mean_size": 1.0, "mean_absolute_difference_in_changes_between_members_as_percent_of_their_mean_size": 3.5}}}, {"quantity": "the adiabatic ionisation energy, in eV", "methods_and_checks": ["Single points in PySCF, in a triple-zeta basis with diffuse functions (quadruple zeta for CCSD(T)), on ωB97X-D3(BJ) structures, with a shared spin–orbit shift and, unless the value is vertical, zero-point energy. A member may never have been made. Each ion has the lowest form that any start reached. Other isomers weren't searched for, and may lie lower. The check that follows covers only the members that are marked as within it. On 23 measured adiabatic ionisation energies of transition metals' compounds (small oxides, carbonyls, Cp compounds and three monofluorides), ωB97M-V is off by a mean of 0.22 eV (2.9%), which passes the limit of 5% that was set beforehand, as do its trends."], "members": [{"member": "TiF", "ωB97M-V": 6.82, "PBE0-D3(BJ)": 7.0, "r²SCAN-D4": 7.13, "B2GP-PLYP-D3(BJ)": 6.89, "CCSD(T)": 6.93}, {"member": "TiF2", "ωB97M-V": 7.85, "PBE0-D3(BJ)": 7.89, "r²SCAN-D4": 7.87, "B2GP-PLYP-D3(BJ)": 7.89, "CCSD(T)": 7.88}, {"member": "TiF3", "ωB97M-V": 9.47, "PBE0-D3(BJ)": 9.37, "r²SCAN-D4": 9.05, "B2GP-PLYP-D3(BJ)": 9.36, "CCSD(T)": 9.4}, {"member": "TiF4", "ωB97M-V": 14.38, "PBE0-D3(BJ)": 14.31, "r²SCAN-D4": 14.32, "B2GP-PLYP-D3(BJ)": 14.41, "CCSD(T)": 14.47}], "agreement": {"margin": 0.05, "all methods": {"on_each_member's_sign": {"agree": 4, "disagree": 0}, "on_each_pair's_order": {"agree": 6, "disagree": 0}}, "PBE0-D3(BJ) against ωB97M-V": {"on_each_member's_sign": {"agree": 4, "disagree": 0}, "on_each_pair's_order": {"agree": 6, "disagree": 0}, "mean_difference": 0.0125, "mean_absolute_difference_as_percent_of_the_mean_size": 1.0, "mean_absolute_difference_in_changes_between_members_as_percent_of_their_mean_size": 3.9}, "r²SCAN-D4 against ωB97M-V": {"on_each_member's_sign": {"agree": 4, "disagree": 0}, "on_each_pair's_order": {"agree": 6, "disagree": 0}, "mean_difference": -0.0375, "mean_absolute_difference_as_percent_of_the_mean_size": 2.1, "mean_absolute_difference_in_changes_between_members_as_percent_of_their_mean_size": 9.3}, "B2GP-PLYP-D3(BJ) against ωB97M-V": {"on_each_member's_sign": {"agree": 4, "disagree": 0}, "on_each_pair's_order": {"agree": 6, "disagree": 0}, "mean_difference": 0.0075, "mean_absolute_difference_as_percent_of_the_mean_size": 0.6, "mean_absolute_difference_in_changes_between_members_as_percent_of_their_mean_size": 2.3}, "CCSD(T) against ωB97M-V": {"on_each_member's_sign": {"agree": 4, "disagree": 0}, "on_each_pair's_order": {"agree": 6, "disagree": 0}, "mean_difference": 0.04, "mean_absolute_difference_as_percent_of_the_mean_size": 0.8, "mean_absolute_difference_in_changes_between_members_as_percent_of_their_mean_size": 2.5}}}, {"quantity": "the adiabatic electron affinity, in eV", "methods_and_checks": ["Single points in PySCF, in a triple-zeta basis with diffuse functions (quadruple zeta for CCSD(T)), on ωB97X-D3(BJ) structures, with a shared spin–orbit shift and, unless the value is vertical, zero-point energy. A member may never have been made. Each ion has the lowest form that any start reached. Other isomers weren't searched for, and may lie lower. The check that follows covers only the members that are marked as within it. On 36 measured adiabatic electron affinities of transition metals' compounds (mostly oxides and carbonyls, with only two halides), ωB97M-V is off by a mean of 0.20 eV (9.8%), which passes the limit of 12% that was set beforehand, as do its trends."], "members": [{"member": "TiF", "ωB97M-V": 0.97, "PBE0-D3(BJ)": 0.8, "r²SCAN-D4": 0.72, "B2GP-PLYP-D3(BJ)": 0.91, "CCSD(T)": 1.08}, {"member": "TiF2", "ωB97M-V": 1.07, "PBE0-D3(BJ)": 0.84, "r²SCAN-D4": 0.83, "B2GP-PLYP-D3(BJ)": 0.99, "CCSD(T)": 1.1}, {"member": "TiF3", "note": "In the reference determinant of CCSD(T), TiF3⁻ is a mixture of spins (⟨S²⟩ is 0.57, against 0.00 for a pure singlet), which makes CCSD(T) less sure.", "ωB97M-V": 1.07, "PBE0-D3(BJ)": 0.89, "r²SCAN-D4": 0.86, "B2GP-PLYP-D3(BJ)": 0.92, "CCSD(T)": 0.98}, {"member": "TiF4", "ωB97M-V": 1.76, "PBE0-D3(BJ)": 1.57, "r²SCAN-D4": 1.15, "B2GP-PLYP-D3(BJ)": 1.63, "CCSD(T)": 1.65}], "agreement": {"margin": 0.05, "all methods": {"on_each_member's_sign": {"agree": 4, "disagree": 0}, "on_each_pair's_order": {"agree": 3, "disagree": 1, "too_close_to_tell": 2}}, "PBE0-D3(BJ) against ωB97M-V": {"on_each_member's_sign": {"agree": 4, "disagree": 0}, "on_each_pair's_order": {"agree": 4, "disagree": 0, "too_close_to_tell": 2}, "mean_difference": -0.193, "mean_absolute_difference_as_percent_of_the_mean_size": 15.8, "mean_absolute_difference_in_changes_between_members_as_percent_of_their_mean_size": 8.0}, "r²SCAN-D4 against ωB97M-V": {"on_each_member's_sign": {"agree": 4, "disagree": 0}, "on_each_pair's_order": {"agree": 5, "disagree": 0, "too_close_to_tell": 1}, "mean_difference": -0.328, "mean_absolute_difference_as_percent_of_the_mean_size": 26.9, "mean_absolute_difference_in_changes_between_members_as_percent_of_their_mean_size": 51.1}, "B2GP-PLYP-D3(BJ) against ωB97M-V": {"on_each_member's_sign": {"agree": 4, "disagree": 0}, "on_each_pair's_order": {"agree": 4, "disagree": 0, "too_close_to_tell": 2}, "mean_difference": -0.105, "mean_absolute_difference_as_percent_of_the_mean_size": 8.6, "mean_absolute_difference_in_changes_between_members_as_percent_of_their_mean_size": 13.5}, "CCSD(T) against ωB97M-V": {"on_each_member's_sign": {"agree": 4, "disagree": 0}, "on_each_pair's_order": {"agree": 3, "disagree": 1, "too_close_to_tell": 2}, "mean_difference": -0.015, "mean_absolute_difference_as_percent_of_the_mean_size": 7.0, "mean_absolute_difference_in_changes_between_members_as_percent_of_their_mean_size": 32.9}}}, {"quantity": "the peak of the total cross section for ionisation by electrons, in Å²", "methods_and_checks": ["The binary-encounter-Bethe (BEB) model, on PySCF's Hartree–Fock orbitals with its threshold moved to DFT's ionisation energy, or on G₀W₀'s levels from ωB97X-D3(BJ). Both have core potentials beyond Ne. On 1 measured peak cross section of a transition metal's compound, BEB on Hartree–Fock's levels is off by 0.30 Å² (2.0%), but that is too few to judge."], "members": [{"member": "TiF", "BEB on Hartree–Fock's levels": 5.04, "BEB on G₀W₀'s levels": 6.03}, {"member": "TiF2", "BEB on Hartree–Fock's levels": 5.23, "BEB on G₀W₀'s levels": 6.34}, {"member": "TiF3", "BEB on Hartree–Fock's levels": 5.73, "BEB on G₀W₀'s levels": 6.9}, {"member": "TiF4", "BEB on Hartree–Fock's levels": 6.53, "BEB on G₀W₀'s levels": 7.68}], "agreement": {"BEB on G₀W₀'s levels against BEB on Hartree–Fock's levels": {"on_each_member's_sign": {"agree": 4, "disagree": 0}, "on_each_pair's_order": {"agree": 6, "disagree": 0}, "mean_difference": 1.1, "mean_absolute_difference_as_percent_of_the_mean_size": 19.6, "mean_absolute_difference_in_changes_between_members_as_percent_of_their_mean_size": 11.7}}}, {"quantity": "the mean static electronic polarisability, in Å³", "methods_and_checks": ["ωB97M-V without its VV10 term, in PySCF, with all electrons in x2c-TZVPPall and diffuse functions. The polarisability is the electronic part alone, from the dipole in small static fields. The check that follows covers only the members that are marked as within it. On 16 measured polarisabilities (of hydrides, halides, three metallocenes and OsO4), ωB97M-V is off by a mean of 0.31 Å³ (3.6%), which passes the limit of 6% that was set beforehand, as do its trends."], "members": [{"member": "TiF", "ωB97M-V": 13.3}, {"member": "TiF2", "ωB97M-V": 7.92}, {"member": "TiF3", "ωB97M-V": 4.68}, {"member": "TiF4", "ωB97M-V": 4.89}]}]}